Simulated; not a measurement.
{"formula": "Mg17Al12", "space_group": "I-43m", "property": "dilute substitutional solute", "of": {"solute": "Cr"}, "method": {"name": "r²SCAN supercell, relaxed in a fixed cell and corrected for its strain", "program": "dft", "known_error": "In pure non-magnetic metals, plain r²SCAN missed 22 measured heats of solution by 0.13 eV on average and up to 0.5, 32 changes of volume by 0.6 Å³ and up to 3.8, with transition metals' the worst, and 18 bindings with a vacancy by 0.07 eV and up to 0.2, and all three heats at saturation were 0.3 to 0.7 eV too high; no compound was checked."}, "notes": ["One atom of Cr took the place of one of Mg or Al in a supercell of 58 atoms that repeats every 10.5 Å, and the atoms were relaxed in the fixed cell. Each of four unlike sites was calculated.", "An element's sites are numbered in the order in which the structure lists them."], "values": {"replaces": "Mg", "site": ["Mg", "24g", 0.1432, 0.1432, 0.4592], "heat_of_solution_from_its_element_eV": 0.19, "chemical_potential_of_the_replaced_atom_for_that_heat_from_its_element_eV": -0.03, "heat_of_solution_at_saturation_eV": 1.14, "change_of_volume_Å3_per_solute_atom": -8.2, "solute_moment_μB": 3.7}, "structure": {"cell": {"a": 10.459}, "sites": [["Mg", "2a", 0, 0, 0], ["Mg", "8c", 0.1726, 0.1726, 0.1726], ["Mg", "24g", 0.1432, 0.1432, 0.4592], ["Al", "24g", 0.0907, 0.0907, 0.7237]], "relaxed_in": "r²SCAN", "starting_structure": "a calculated one from the Materials Project"}, "ground_state": {"method": "r²SCAN", "program": "dft", "energy_above_hull_meV_per_atom": 1, "magnetic_order": "none"}, "notes_on_the_results": {"notes": ["Its heat of solution on Mg3 is 0.19 eV, counted from antiferromagnetic bcc Cr (space group Im-3m). That is for the growth of the host that favours the solute most, with a chemical potential, counted from the element at 0 K, of −0.03 eV for Mg, in equilibrium with solid MgAl₂ from the Materials Project and solid Mg₃Al₂ from OQMD. The heat would be 0.26 eV on Al, 0.40 eV on Mg2 and 0.62 eV on Mg1, in the growth that favours each. At saturation the heat on Mg3 is 1.14 eV, with chemical potentials, counted from the elements at 0 K, of −0.94 eV for Cr and −0.03 eV for Mg, in equilibrium with solid MgAl₂ from the Materials Project, solid Mg₃Al₂ from OQMD and solid Mg₃Cr₂Al₁₈ from the Materials Project. That heat depends on how stable solid Mg₃Al₂ really is, for which only a predicted structure was used. The higher the heat at saturation, the less dissolves. r²SCAN puts the magnetic metal Cr too low in energy beside many of its compounds, so a heat that is counted from it may be some tenths of an eV too high, above all where the solute loses its moment.", "With the Cr on Mg3, relaxing moves the nearest atoms: 5 Al by 0.06 Å inwards on average; 7 Mg by 0.05 Å inwards on average. The Cr ends 0.08 Å off the site, and as nearest neighbours has 5 Al at 2.78 to 3.17 Å and 7 Mg at 2.95 to 3.12 Å. By the cell's stress and the host's bulk modulus, each atom of Cr would shrink the crystal by 8.2 Å³, or 42% of a mean atom's volume. The Cr has a moment of 3.68 μB. A real solute's may fluctuate or be screened, which this calculation can't show, and its size and heat depend on it. The cell has a net moment of 3.90 μB, along the solute's.", "On Al the Cr would change the volume by −1.3 Å³, has a moment of 3.51 μB, and has 3 Al at 2.66 to 2.70 Å and 8 Mg at 2.88 to 3.14 Å. On Mg2 it would change the volume by −6.2 Å³, has a moment of 3.78 μB, and has 7 Mg at 2.86 to 3.61 Å and 9 Al at 2.91 to 3.90 Å. On Mg1 it would change the volume by −5.0 Å³, has a moment of 3.94 μB, and has 4 Mg at 3.06 Å and 12 Al at 3.16 Å.", "No site between the atoms was calculated. Each cell was relaxed again after the Cr had been pushed 0.3 Å off its place, so that no symmetry could hold it. That gained no more than 0.02 eV. A lower form may still have been missed. Zero-point motion and the entropy of vibrations are left out."]}, "run_times": {"this_property": ["Choice of a supercell: 2 s on 16 vCPUs (AMD EPYC).", "r²SCAN single point, 11 runs: from 13 s (29 atoms, 256 k-points) to 3.0 min (58 atoms, 128 k-points, spin-polarised) on 16 vCPUs (AMD EPYC), summing to 12 min.", "r²SCAN relaxation in a fixed cell, 16 runs (58 atoms, 3×3×3 k-mesh): from 15 s (3 steps) to 2.9 min (spin-polarised, 5 steps) on 16 vCPUs, summing to 19 min.", "Together these used 8.2 vCPU-hours.", "Its runs, timed or not, include those on the perfect crystal, but not any shared ones behind its elements' energies and its competing phases."]}}